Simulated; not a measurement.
{"series": "Na through monolayer 1H-WSe₂ with no defect, under biaxial tension", "what_changes": "the strain", "about": "These values are gathered from the members' own records, and the series may have further members that aren't given here. A pair of members is compared in the methods that have both. The methods disagree on it if two put it in opposite orders, each by more than any stated margin, and it's otherwise too close to tell if one is within that margin. Signs are counted likewise. A percentage is null where the mean size is within the margin. Agreement between methods doesn't show that they're right.", "quantities": [{"quantity": "the barrier for one neutral atom to pass through, from where it lands on the upper face (0 where it falls into the opening; a low one can hide a deep trap, as it leaves out the energy to get away), in eV", "methods_and_checks": ["Plane-wave PAW DFT in our DFT code, on a neutral, free-standing sheet. r²SCAN+rVV10 (in TaS₂ and NbS₂, rev-vdW-DF2) relaxed the minima and paths, which the learned potential PET-MAD-S 1.6 proposed, and the other functionals are single points at its structures. The barriers are unchecked, as we found no measured one for a metal's passage through a known opening. Against related measurements, mostly on supported sheets or bulk crystals, r²SCAN+rVV10 missed two of our marks. Taking a top under the free atom's energy plus 0.3 eV as passable, it gave 4 of 5 reported outcomes (3 of them inferred with DFT's help), but not the only one that was blocked, Au at bilayer silica. For K on graphene it gave a binding 46% (0.46 eV) stronger, and a height just over 7% lower, than those on graphite, against marks of 25% and 7%. It met our marks on 6 bond lengths in graphene's holes (1.2% off on average; 4 are EXAFS fits of N-doped carbon powders) and on adatoms' sites and magnetism (5 of 6 right, but not Co's site). The search can miss a lower path or minimum. A second one, with other random starts and twice the effort, moved 5 of 58 random cases' barriers by over 0.1 eV: one down by 0.4 eV (53%), and four up by 8 to 14%. Another learned potential led DFT to a barrier over 0.1 eV lower in 2 of 27 (by 4 to 5%), and to such a deeper minimum in 1 of 28 (by 7% of its binding). Cells about twice as large moved 10 barriers by 0.05 eV on average (1.5% of their mean, but 45% of the smallest), and their binding energies by up to 7%, though the cases that depend most on the k-mesh weren't among them. In 4 cases VASP, on the same structures, differed by up to 0.02 eV in the barrier (at most 8%) and up to 0.13 eV in the binding energy (29% of that one)."], "members": [{"member": "0%", "r²SCAN+rVV10": 6.1, "HSE06+rVV10": 6.09, "rev-vdW-DF2": 6.05, "RPBE": 6.21}, {"member": "2%", "r²SCAN+rVV10": 5.03, "HSE06+rVV10": 4.92, "rev-vdW-DF2": 5.02, "RPBE": 5.16}, {"member": "4%", "r²SCAN+rVV10": 4.0, "HSE06+rVV10": 3.77, "rev-vdW-DF2": 4.07, "RPBE": 4.2}, {"member": "6%", "r²SCAN+rVV10": 2.96, "HSE06+rVV10": 2.6, "rev-vdW-DF2": 3.11, "RPBE": 3.22}], "agreement": {"margin": 0.1, "all methods": {"on_each_member's_sign": {"agree": 4, "disagree": 0}, "on_each_pair's_order": {"agree": 6, "disagree": 0}}, "HSE06+rVV10 against r²SCAN+rVV10": {"on_each_member's_sign": {"agree": 4, "disagree": 0}, "on_each_pair's_order": {"agree": 6, "disagree": 0}, "mean_difference": -0.177, "mean_absolute_difference_as_percent_of_the_mean_size": 3.9, "mean_absolute_difference_in_changes_between_members_as_percent_of_their_mean_size": 11.2}, "rev-vdW-DF2 against r²SCAN+rVV10": {"on_each_member's_sign": {"agree": 4, "disagree": 0}, "on_each_pair's_order": {"agree": 6, "disagree": 0}, "mean_difference": 0.04, "mean_absolute_difference_as_percent_of_the_mean_size": 1.5, "mean_absolute_difference_in_changes_between_members_as_percent_of_their_mean_size": 6.5}, "RPBE against r²SCAN+rVV10": {"on_each_member's_sign": {"agree": 4, "disagree": 0}, "on_each_pair's_order": {"agree": 6, "disagree": 0}, "mean_difference": 0.175, "mean_absolute_difference_as_percent_of_the_mean_size": 3.9, "mean_absolute_difference_in_changes_between_members_as_percent_of_their_mean_size": 5.0}}}, {"quantity": "the atom's binding energy in the deepest minimum that was found at the opening with the sheet's atoms in their places, from the free atom (positive where it binds), in eV", "methods_and_checks": ["Plane-wave PAW DFT in our DFT code, on a neutral, free-standing sheet. r²SCAN+rVV10 (in TaS₂ and NbS₂, rev-vdW-DF2) relaxed the minima and paths, which the learned potential PET-MAD-S 1.6 proposed, and the other functionals are single points at its structures. The barriers are unchecked, as we found no measured one for a metal's passage through a known opening. Against related measurements, mostly on supported sheets or bulk crystals, r²SCAN+rVV10 missed two of our marks. Taking a top under the free atom's energy plus 0.3 eV as passable, it gave 4 of 5 reported outcomes (3 of them inferred with DFT's help), but not the only one that was blocked, Au at bilayer silica. For K on graphene it gave a binding 46% (0.46 eV) stronger, and a height just over 7% lower, than those on graphite, against marks of 25% and 7%. It met our marks on 6 bond lengths in graphene's holes (1.2% off on average; 4 are EXAFS fits of N-doped carbon powders) and on adatoms' sites and magnetism (5 of 6 right, but not Co's site). The search can miss a lower path or minimum. A second one, with other random starts and twice the effort, moved 5 of 58 random cases' barriers by over 0.1 eV: one down by 0.4 eV (53%), and four up by 8 to 14%. Another learned potential led DFT to a barrier over 0.1 eV lower in 2 of 27 (by 4 to 5%), and to such a deeper minimum in 1 of 28 (by 7% of its binding). Cells about twice as large moved 10 barriers by 0.05 eV on average (1.5% of their mean, but 45% of the smallest), and their binding energies by up to 7%, though the cases that depend most on the k-mesh weren't among them. In 4 cases VASP, on the same structures, differed by up to 0.02 eV in the barrier (at most 8%) and up to 0.13 eV in the binding energy (29% of that one)."], "members": [{"member": "0%", "r²SCAN+rVV10": 0.8, "HSE06+rVV10": 0.73, "rev-vdW-DF2": 0.52, "RPBE": 0.17}, {"member": "2%", "r²SCAN+rVV10": 1.1, "HSE06+rVV10": 1.05, "rev-vdW-DF2": 0.78, "RPBE": 0.43}, {"member": "4%", "r²SCAN+rVV10": 1.42, "HSE06+rVV10": 1.39, "rev-vdW-DF2": 1.08, "RPBE": 0.74}, {"member": "6%", "r²SCAN+rVV10": 1.7, "HSE06+rVV10": 1.7, "rev-vdW-DF2": 1.35, "RPBE": 1.02}], "agreement": {"margin": 0.1, "all methods": {"on_each_member's_sign": {"agree": 4, "disagree": 0}, "on_each_pair's_order": {"agree": 6, "disagree": 0}}, "HSE06+rVV10 against r²SCAN+rVV10": {"on_each_member's_sign": {"agree": 4, "disagree": 0}, "on_each_pair's_order": {"agree": 6, "disagree": 0}, "mean_difference": -0.0375, "mean_absolute_difference_as_percent_of_the_mean_size": 3.0, "mean_absolute_difference_in_changes_between_members_as_percent_of_their_mean_size": 7.6}, "rev-vdW-DF2 against r²SCAN+rVV10": {"on_each_member's_sign": {"agree": 4, "disagree": 0}, "on_each_pair's_order": {"agree": 6, "disagree": 0}, "mean_difference": -0.322, "mean_absolute_difference_as_percent_of_the_mean_size": 25.7, "mean_absolute_difference_in_changes_between_members_as_percent_of_their_mean_size": 7.6}, "RPBE against r²SCAN+rVV10": {"on_each_member's_sign": {"agree": 4, "disagree": 0}, "on_each_pair's_order": {"agree": 6, "disagree": 0}, "mean_difference": -0.665, "mean_absolute_difference_as_percent_of_the_mean_size": 53.0, "mean_absolute_difference_in_changes_between_members_as_percent_of_their_mean_size": 5.3}}}]}